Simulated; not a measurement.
{"formula": "ThAgPO", "space_group": "P4/nmm", "property": "electric field gradients and quadrupole couplings", "method": {"name": "r²SCAN", "program": "dft", "known_error": "In our tests on 74 crystals, 83 quadrupole couplings of various elements lay typically 10% from the measured ones, and within 25% four times in five, though small ones can be far off."}, "notes": ["The gradients are for atoms at rest. Vzz is the tensor's principal value of largest size. A coupling is the size of eQVzz/h, for the isotope's tabulated quadrupole moment Q (Stone, IAEA, INDC(NDS)-0833, 2021).", "Spin–orbit coupling is left out, which can move the gradients at and beside Th. In our tests it moved some heavy elements' by next to nothing, and Bi's in Bi₂Se₃ by over half.", "We haven't compared a gradient at Th with measurement, so the known error doesn't cover it.", "The remaining notes are on the crystal's structure and ground state.", "r²SCAN puts Cu's and Ag's filled d levels too high, so such a compound's gap is typically 0.6 to 1.1 eV too narrow, and can close."], "structure": {"origin_choice": 2, "cell": {"a": 3.973, "c": 8.843}, "sites": [["Th", "2c", 0.25, 0.25, 0.3467], ["Ag", "2a", 0.75, 0.25, 0], ["P", "2c", 0.25, 0.25, 0.7989], ["O", "2b", 0.75, 0.25, 0.5]], "relaxed_in": "r²SCAN", "starting_structure": "a calculated one from the Materials Project"}, "values": {"sites": {"Th": {"Vzz_1e21_V_per_m2": 22.0, "asymmetry": 0.0, "isotope": "229Th", "quadrupole_coupling_size_MHz": 1654, "highest_NQR_line_MHz": 496}, "Ag": {"Vzz_1e21_V_per_m2": -0.51, "asymmetry": 0.0}, "P": {"Vzz_1e21_V_per_m2": 3.73, "asymmetry": 0.0}, "O": {"Vzz_1e21_V_per_m2": 0.45, "asymmetry": 0.0, "Vzz_axis": "along c", "isotope": "17O", "quadrupole_coupling_size_MHz": 0.279, "highest_NQR_line_MHz": 0.084}}}, "ground_state": {"method": "r²SCAN", "program": "dft", "energy_above_hull_meV_per_atom": 0, "magnetic_order": "none"}, "notes_on_the_results": {"notes": ["By Löwdin's projections, O's p orbital along the axis of Vzz holds 1.61 electrons, and the two across it 1.62 each on average. These counts move charge from anions to cations, so they compare only between sites with like neighbours, and to about 0.03 electron. In our tests an imbalance of under 0.2 electron followed the gradient poorly."]}, "run_times": {"this_property": ["r²SCAN single point with electric field gradients (8 atoms, 294 k-points): 10 s on 4 vCPUs (AMD EPYC).", "r²SCAN single point (8 atoms, 294 k-points): 10 s on 4 vCPUs (AMD EPYC).", "Together these used 80 vCPU-seconds."]}}